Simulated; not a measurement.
{"property": "the formation energy and dipole of a step, from a vicinal face", "crystal": "fcc Rh", "terrace": "(110)", "step": "the step along [001]", "vicinal_face": "(430)", "PBEsol_sizes_ang": {"terraces' width": 9.34, "step's period": 3.77, "step's height": 1.33}, "series": ["The step along [001] on Rh(110), by the terraces' width", "The step along [001] between (110) terraces, on the (430) faces of fcc crystals, by the crystal"], "method": "Plane-wave PAW DFT in VASP 6.6.1, in r²SCAN+rVV10, PBEsol, RPBE and LDA, with the dataset Rh (made for PBE), a cutoff of 400 eV and 0.3 eV of first-order Methfessel–Paxton smearing, from which the energies are extrapolated to none. In rVV10, b is 11.95. PBEsol relaxed the atoms, keeping their symmetry, until no force passed 0.009 eV/Å, with rough real-space projectors and 24 k-points in the whole zone. Each method's energy is a single point on that structure, stretched to the method's own bulk lattice, on 108 k-points in PBEsol and as dense a mesh in the others. Each slab's energy includes a small correction for the truncation of its Ewald sum. The runs have no spin. There is no spin–orbit, zero-point or thermal term. No reconstruction was tried, though some real faces and edges have one.", "definitions": "A vicinal face is a regular staircase of terraces and steps, each one layer high. The step's energy is the face's energy less that of its terraces, for each period or length of step, so it includes the steps' interaction at this spacing. The terraces' part is read from a straight line through the energies of relaxed flat slabs of 6 to 19 layers, whose single points have 1080 k-points, at as many Rh atoms for the area projected on the terrace. That fit, and the mean that gives the terrace's work function, weight the thicker slabs more. The dipole is the fall in the work function from the flat terrace's, times the face's area for each period of step and the vacuum's permittivity, and is positive with its positive end outward. Each slab was cut from the bulk crystal with a centre of inversion, so that its two faces are alike, and no atom is held. Lengths are in Å, and atoms are listed from the outermost in. Neighbours are those within 3.20 Å as cut. An atom's move and the mean change in its distances to them are from the slab as cut. Its d centre is the mean energy of its filled d states, relative to the Fermi level.", "known_errors": "This method missed our check against 13 measured step energies, some of which are free energies at high temperature. r²SCAN+rVV10's median error was 17% (PBEsol 11%, LDA 14%, RPBE 41%), within our mark of 20%, but only 61% of clearly different pairs came in the right order, where we asked for 80%. Its eight values on Cu, Ag, Pt and Pb were all within 20%, and two on TiN(100) within 31%. On Nb(110) it was five times the measured value, whose surface probably held oxygen. Its dipoles were 28% under the measured one on Cu(111), and 76% under on Pt(111). In PBEsol tests, steps' energies on Cu(111), Cu(100), Ru(0001), Mo(110) and Ir(111) stayed within ±1.5% in slabs 16 to 24 Å thick. Al's were up to 17% higher at 18 Å than at 24 Å with a denser k-mesh and wider smearing, and their dipoles were up to 3.5 times as large, or of the other sign. From 24 to 36 Å, four of Al's then stayed within ±3%, though their dipoles still moved by 10 to 28%. One on Ir(110) varied by ±9% from 18 to 30 Å, one on Pb(100) by ±10% from 18 to 24 Å, and one on Pb(111) by ±13% from 18 to 36 Å. On wide terraces of Cu and Ag, a k-mesh 1.7 times as dense each way moved them by 1 to 3%. Relaxing in each method moved those on Cu, Ru, Mo and TiN(100) by at most 0.5%. None of 13 steps found a lower structure when shaken in a cell twice as long.", "step_energy_meV_per_period": {"r²SCAN+rVV10": 293, "PBEsol": 289, "RPBE": 236, "LDA": 302}, "step_energy_meV_per_ang": {"r²SCAN+rVV10": 77.2, "PBEsol": 76.5, "RPBE": 61.4, "LDA": 80.4}, "agreement": "The methods agree on its sign, and their range is 23% of their mean.", "changes_in_PBEsol's_energy_per_period_in_numerical_checks": {"a slab about 13 Å thick in place of 18": "+34 meV (12%)", "a k-mesh about 1.25 times as coarse each way": "-2 meV (1%)", "the two flat slabs of the nearest thicknesses in place of the line through all": "-1 meV (0%)"}, "trial_with_spin": "In r²SCAN+rVV10, on the relaxation's k-mesh and begun with 1 μB on each transition-metal atom, the thinner slab kept up to 0.82 μB on an atom, and changed in energy by -49 meV for each period of step, with its terrace and all that lies beneath.", "vicinal_face's_surface_energy_J_per_m2": {"r²SCAN+rVV10": 3.107, "PBEsol": 2.977, "RPBE": 2.223, "LDA": 3.193}, "vicinal_face's_work_function_eV": {"r²SCAN+rVV10": 4.61, "PBEsol": 4.66, "RPBE": 4.39, "LDA": 4.94}, "step_dipole_debye_per_period": {"r²SCAN+rVV10": 0.012, "PBEsol": 0.022, "RPBE": 0.015, "LDA": 0.024}, "change_in_PBEsol's_dipole_on_the_thinner_slab": "-0.044 debye (198%)", "in_PBEsol": {"missing_neighbours_per_period_beyond_the_terraces'": 1.0, "estimate_from_the_terrace's_energy_and_square_roots_of_neighbour_counts_meV_per_period": 332, "fall_in_the_step's_energy_by_relaxation_meV_per_period": 19, "slab": {"face": "(430)", "atoms": {"Rh": 47}, "thickness_in_the_terrace's_layers": 13.4, "cell_ang": [[3.774, 0.0, 0.0], [1.887, 9.435, 0.0], [0.0, 0.0, 29.4]], "upper_face's_atoms_that_lack_neighbours": ["Rh at 3.77 4.13 23.23; 6 neighbours; moved by +0.00 -0.02 -0.15; bonds -2.6%; d centre -2.18 eV", "Rh at 3.77 1.52 22.88; 7 neighbours; moved by +0.00 +0.01 -0.12; bonds -2.2%; d centre -2.41 eV", "Rh at 1.89 8.32 22.51; 7 neighbours; moved by +0.00 +0.01 -0.11; bonds -2.1%; d centre -2.40 eV", "Rh at 1.89 5.65 22.20; 9 neighbours; moved by +0.00 -0.01 -0.05; bonds -0.9%; d centre -2.63 eV", "Rh at 1.89 3.00 21.88; 11 neighbours; moved by +0.00 -0.02 +0.01; bonds -0.8%; d centre -3.02 eV", "Rh at 1.89 0.36 21.51; 11 neighbours; moved by +0.00 -0.02 +0.01; bonds -0.6%; d centre -3.04 eV", "Rh at 3.77 7.16 21.17; 11 neighbours; moved by +0.00 -0.02 +0.06; bonds -0.3%; d centre -2.96 eV"]}}, "terrace's_surface_energy_J_per_m2": {"r²SCAN+rVV10": 3.007, "PBEsol": 2.876, "RPBE": 2.143, "LDA": 3.087}, "terrace's_work_function_eV": {"r²SCAN+rVV10": 4.63, "PBEsol": 4.69, "RPBE": 4.4, "LDA": 4.96}, "bulk_lattices_ang": {"r²SCAN+rVV10": {"a": 3.795}, "PBEsol": {"a": 3.774}, "RPBE": {"a": 3.848}, "LDA": {"a": 3.754}}, "doubts": ["Some of these results are doubtful; see the notes after them."], "notes_on_the_results": {"doubts": ["A numerical check moves PBEsol's 289 meV by 34 meV, so the values may be off by about as much.", "In r²SCAN+rVV10, spin lowers the thinner slab by 49 meV for each period of step, so that method's values, which are without spin, aren't of its lowest state. The other methods weren't tried with spin.", "The thinner slab moves PBEsol's dipole of 0.022 debye by 0.044, so the dipoles are only rough."]}, "run_times": ["r²SCAN+rVV10 fit of a bulk lattice, in VASP (1 atoms): 94 s on 16 vCPUs (AMD EPYC).", "PBEsol fit of a bulk lattice, in VASP (1 atoms): 28 s on 16 vCPUs (Intel Xeon).", "RPBE fit of a bulk lattice, in VASP (1 atoms): 28 s on 16 vCPUs (AMD EPYC).", "LDA fit of a bulk lattice, in VASP (1 atoms): 46 s on 16 vCPUs (AMD EPYC).", "PBEsol relaxation of a slab, in VASP, 2 runs (34 to 47 atoms): 389 to 659 s each on 32 vCPUs (AMD EPYC).", "r²SCAN+rVV10 single point of a slab, in VASP, 3 runs (34 to 47 atoms): 228 to 2,721 s each on 32 vCPUs (AMD EPYC).", "PBEsol relaxation of a slab, in VASP, 14 runs (6 to 19 atoms): 149 to 2,265 s each on 16 vCPUs (AMD EPYC, Intel Xeon).", "r²SCAN+rVV10 single point of a slab, in VASP, 14 runs (6 to 19 atoms): 503 to 4,604 s each on 16 vCPUs (AMD EPYC, Intel Xeon).", "PBEsol single point of a slab, in VASP, 3 runs (34 to 47 atoms): 490 to 1,320 s each on 32 vCPUs (AMD EPYC, Intel Xeon).", "PBEsol single point of a slab, in VASP, 14 runs (6 to 19 atoms): 206 to 2,287 s each on 16 vCPUs (AMD EPYC, Intel Xeon).", "RPBE single point of a slab, in VASP (47 atoms): 1,707 s on 32 vCPUs (AMD EPYC).", "RPBE single point of a slab, in VASP, 14 runs (6 to 19 atoms): 170 to 1,682 s each on 16 vCPUs (AMD EPYC).", "LDA single point of a slab, in VASP (47 atoms): 1,577 s on 32 vCPUs (AMD EPYC).", "LDA single point of a slab, in VASP, 14 runs (6 to 19 atoms): 179 to 2,414 s each on 16 vCPUs (AMD EPYC, Intel Xeon)."]}